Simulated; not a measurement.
{"formula": "SrCaMgBi2", "space_group": "Cmc2_1", "property": "relaxed structure and formation energy", "method": {"name": "r²SCAN+rVV10", "program": "dft", "known_error": "On compounds with a large volume per atom in our tests, it missed measured formation enthalpies by 0.06 eV per atom and volumes by 1.7% on average. Its competing phases and elements may have used one too. Put on one zero, their energies agreed within 0.13 meV per atom in nine of ten, but about one magnetic run in fifty ended in another state."}, "notes": ["A learned potential took the relaxation's first steps, and DFT finished it. No distortion of lower symmetry was looked for, except any that an order of spins or orbitals brings, so the crystal may be unstable against one.", "The values with spin–orbit coupling rest on a further run, with no atom moved. All the others leave it out. In our tests on four compounds of Pb, formation energies lay 0.12 eV per atom below measured enthalpies on average without the coupling, and 0.03 below with it.", "The hull is built from a list of measured and predicted phases of these elements, in the same method. Most of those were relaxed by a learned potential and then loosely by DFT, which in a few left the potential's cell as it was.", "Without spin–orbit coupling, which lowers free atoms of Tl, Pb, Bi and Po, the cohesive energy is too high.", "A label such as Bi1 counts that element's sites, in the structure's order.", "Our list of phases has no other structure of this formula, so none was compared.", "Its two gaps alone don't show whether spin–orbit coupling has inverted the bands.", "Without spin–orbit coupling, the gap in r²SCAN+rVV10 of a compound of Pb, Bi or Po can be far wider than the real one, as it is in PbTe and Bi₂Te₃.", "With spin–orbit coupling a gap in r²SCAN+rVV10 is usually too narrow, unless the bands are inverted, so it needn't be nearer the real one than the gap without."], "caution": "Some of these results are doubtful; see the notes after them.", "structure": {"cell": {"a": 4.798, "b": 18.331, "c": 7.412}, "sites": [["Sr", "4a", 0, 0.1978, 0], ["Ca", "4a", 0, 0.02, 0.2968], ["Mg", "4a", 0, 0.4035, 0.1245], ["Bi", "4a", 0, 0.1715, 0.5179], ["Bi", "4a", 0, 0.4371, 0.517]], "relaxed_in": "r²SCAN+rVV10", "before_relaxation": {"source": "a guess, made by putting other elements into another crystal's structure, and relaxing or resizing it with learned potentials", "space_group": "Cmc2_1", "cell": {"a": 4.813, "b": 18.589, "c": 7.456}, "sites": [["Sr", "4a", 0, 0.1963, 0], ["Ca", "4a", 0, 0.0218, 0.3008], ["Mg", "4a", 0, 0.4013, 0.126], ["Bi", "4a", 0, 0.1733, 0.5179], ["Bi", "4a", 0, 0.4386, 0.5171]]}}, "values": {"formation_energy_eV_per_atom": -0.963, "energy_above_hull_meV_per_atom": 0, "cohesive_energy_eV_per_atom": 3.18, "band_gap_eV": 0.52, "gap_is_direct": false, "least_direct_gap_eV": 0.86, "density_g_per_cm3": 5.81, "volume_Å3_per_atom": 32.59, "magnetic_order": "none", "formation_energy_with_spin_orbit_eV_per_atom": -0.938, "band_gap_with_spin_orbit_eV": 0.09, "least_direct_gap_with_spin_orbit_eV": 0.49, "dimensions_of_bonding": 3, "is_polar": true, "nearest_neighbours_Å": {"Mg–Bi": 2.88, "Ca–Bi": 3.22, "Sr–Bi": 3.39}, "neighbours": {"Sr": "6 Bi at 3.39 to 3.87 Å, 1 Mg at 3.88 Å and 1 Ca at 3.93 Å", "Ca": "5 Bi (1 at 3.22, 2 at 3.27 and 2 at 3.28 Å), 4 Mg (2 at 3.46 and 2 at 3.69 Å), 2 Ca at 3.78 Å and 1 Sr at 3.93 Å", "Mg": "4 Bi (2 at 2.88, 1 at 2.97 and 1 at 3.03 Å), 4 Ca (2 at 3.46 and 2 at 3.69 Å) and 1 Sr at 3.88 Å", "Bi1": "2 Mg at 2.88 Å (113° apart), 1 Ca at 3.22 Å and 4 Sr (2 at 3.39, 1 at 3.61 and 1 at 3.87 Å)", "Bi2": "2 Mg at 2.97 and 3.03 Å, 4 Ca (2 at 3.27 and 2 at 3.28 Å) and 2 Sr at 3.45 Å"}, "lowest_mixture_of_other_formulas": [{"formula": "Ca2MgBi2", "space_group": "Cmc2_1", "share_of_atoms": 0.5, "formation_energy_eV_per_atom": -0.899, "structure_is_from": "OQMD"}, {"formula": "Sr2MgBi2", "space_group": "Cmc2_1", "share_of_atoms": 0.5, "formation_energy_eV_per_atom": -0.969, "structure_is_from": "OQMD"}], "energy_above_that_mixture_meV_per_atom": -30}, "notes_on_the_results": {"notes": ["With a gap as narrow as this crystal's, r²SCAN+rVV10 can put the wrong valley lowest, as it does in Ge.", "The formation energy is relative to fcc Sr (ferromagnetic in r²SCAN+rVV10, unlike the real metal; the moments lower it by about 8 meV per atom), fcc Ca, hcp Mg and rhombohedral Bi.", "The relaxed crystal is itself among the listed phases, one built by analogy with a form of BaCaMgBi₂.", "No moments survive from a start with parallel spins.", "The band gap is indirect, from Γ to the zone-boundary point k = (0, 1, 0). The least direct gap lies at a point near k = (0, 0.4, 0). Here k is in the reciprocal axes of the conventional cell."]}, "run_times": {"relaxation_and_ground_state": ["The learned potential PET-MAD, first guess at the structure, which DFT may not use (10 atoms): 14 s on 4 vCPUs (AMD EPYC).", "r²SCAN+rVV10 single point, 3 runs (10 atoms): from 21 s (36 k-points, spin-polarised) to 24 s (144 k-points) on 4 vCPUs (AMD EPYC), summing to 66 s.", "r²SCAN+rVV10 relaxation (10 atoms, 60 k-points, 5 steps): 12 s on 16 vCPUs (AMD EPYC).", "r²SCAN+rVV10 single point with band energies (10 atoms, 80 k-points, bands at 102 k-points): 21 s on 16 vCPUs (AMD EPYC).", "r²SCAN+rVV10 single point with band energies, 4 runs (10 atoms, 80 k-points): from 18 s (bands at 7 k-points) to 31 s (bands at 14 k-points) on 4 vCPUs (AMD EPYC), summing to 96 s.", "r²SCAN+rVV10+SOC single point with band energies, 2 runs (10 atoms, 48 k-points): 21 s (bands at 13 k-points) and 30 s (with a search for the band edges over many further k-points) on 16 vCPUs (AMD EPYC).", "Together these used 34 vCPU-minutes."]}}